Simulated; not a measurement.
{"formula": "Bi3(TeO6)(BO3)", "space_group": "P6_3", "property": "an insulator's quasiparticle gap, with spin–orbit coupling", "method": {"name": "G₀W₀ with spin–orbit coupling, starting from the crystal as relaxed in r²SCAN", "program": "dft", "run_in": "G₀W₀ with spin–orbit coupling", "as_run": ["G₀W₀ from r²SCAN, by the DFT code, on the structure that r²SCAN relaxed in the DFT code, with the screening's full dependence on frequency and without phonons. Each band edge is then moved as spin–orbit coupling moves it in r²SCAN."], "by_quantity": ["band gap, least direct gap: G₀W₀ from r²SCAN, plus r²SCAN's shift by spin–orbit coupling"], "in_general": "One step of many-body perturbation theory corrects the band edges, usually r²SCAN's. With elements beyond Ni, each then moves as spin–orbit coupling moves it in r²SCAN. Excitons and phonons are left out. On 23 heavy-atom crystals it missed measured gaps by 0.2 eV on average and 0.9 at worst, mostly too wide. Beyond those, CsF's was 0.8 too narrow. Copper's filled d levels make gaps about 1 eV too narrow, probably partly because our basis is incomplete. The DFT code calculates the quasiparticle levels, and r²SCAN's with and without the coupling. Our own scripts extrapolate the first in plane waves and k-points, interpolate them onto the crystal's denser bands, and add the coupling's effect.", "caveats": ["No parameter was fitted to measurement, but r²SCAN is G₀W₀'s usual start here because it came nearest to measured gaps in tests, which may have included this crystal."]}, "notes": ["G₀W₀ from r²SCAN, by the DFT code, on the structure that r²SCAN relaxed in the DFT code, with the screening's full dependence on frequency and without phonons. Each band edge is then moved as spin–orbit coupling moves it in r²SCAN."], "caution": "Some of these results are doubtful; see the notes after them.", "structure": {"cell": {"a": 8.798, "c": 5.87}, "sites": [["Bi", "6c", 0.0491, 0.3466, 0], ["B", "2a", 0, 0, 0.1851], ["Te", "2b", "1/3", "2/3", 0.5275], ["O", "6c", 0.079, 0.1799, 0.6798], ["O", "6c", 0.1249, 0.5842, 0.7161], ["O", "6c", 0.2141, 0.7538, 0.3395]], "relaxed_in": "r²SCAN", "starting_structure": "a measured one from the Crystallography Open Database"}, "values": {"band_gap_by_G₀W₀_plus_r²SCAN's_shift_by_spin–orbit_coupling_in_eV": 4.06, "least_direct_gap_by_G₀W₀_plus_r²SCAN's_shift_by_spin–orbit_coupling_in_eV": 4.17, "excess_of_the_least_direct_gap_over_the_band_gap_by_G₀W₀_plus_r²SCAN's_shift_by_spin–orbit_coupling_in_eV": 0.1}, "notes_on_the_results": {"notes": ["Band gap in G₀W₀, with spin–orbit coupling: 4.06 eV, indirect, from a point near k = (0, 0, 0.17) to Γ. At their nearest, the two edges' k-points lie 0.18 Å⁻¹ apart. The least direct gap is 4.17 eV, at a point near k = (0, 0, 0.1). Here k is in the reciprocal axes of the conventional cell. Without the coupling the band gap is 4.50 eV. The steps and the error that follow are of that gap.", "In r²SCAN, G₀W₀'s two edge states lie 3.34 eV apart. With bare exact exchange in place of r²SCAN's exchange and correlation they would lie 10.7 eV apart, so screening takes back 6.2 eV. The quasiparticles' weights Z are 0.78 at the top and 0.83 at the bottom.", "Convergence: 16 k-points, with the screening and the empty bands cut off at 100 eV, give an unconverged 3.99 eV. Extrapolating the mesh, from 8 and 16 points, changes that by 0.00 eV. Extrapolating the basis, by runs with harder PAW files and cutoffs of up to 260 eV on a coarser mesh, and by a remainder that is fitted to higher cutoffs in small cells, changes it by +0.51 eV. An edge lies between the mesh's points, where the correction is interpolated. The numerical error is about ±0.09 eV, mostly from the basis."], "on_the_method": {"caveats": ["An edge lies between the mesh's points, where the correction is interpolated. The numerical error is about ±0.09 eV, mostly from the basis."], "uncertainty_of_the_calculation": {"band gap": "0.09 eV"}}}, "run_times": {"this_calculation": ["G₀W₀@r²SCAN quasiparticle energies with their ground state, 3 runs (28 atoms): from 46 s (2×2×2 k-mesh, 1,012 bands, 100 eV screening cutoff) to 55 s (2 k-points, 1,103 bands, 105 eV screening cutoff) on 4 vCPUs (Intel Xeon), summing to 2.5 min.", "G₀W₀@r²SCAN quasiparticle energies with their ground state, 2 runs (28 atoms): 50 s (16 k-points, 1,012 bands, 100 eV screening cutoff) and 67 s (2 k-points, 2,036 bands, 165 eV screening cutoff) on 16 vCPUs.", "G₀W₀@r²SCAN quasiparticle energies with their ground state (28 atoms, 2 k-points, 3,888 bands, 260 eV screening cutoff): 81 s on 60 vCPUs (AMD EPYC).", "r²SCAN single point with band energies, 2 runs (28 atoms, 36 k-points): 14 s (bands at 2 k-points) and 34 s (bands at 5 k-points) on 4 vCPUs.", "r²SCAN+SOC single point with band energies (28 atoms, 36 k-points, with a search for the band edges over many further k-points): 43 s on 16 vCPUs (Intel Xeon).", "Together these used 2.3 vCPU-hours."]}}